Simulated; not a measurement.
{"material": "amorphous Ti₁O₁.₂₂N₀.₅₂ on GaN", "family": "amorphous insulators on GaN and silicon carbide", "design": {"channel": "GaN", "host": "Ti", "guest": null, "share": 0.1, "nitrogen": 0.3}, "what": "one periodic stack of amorphous Ti₁O₁.₂₂N₀.₅₂ and GaN(0001), with two interfaces", "formula": "Ga120Ti42H18N144O57", "method": "Quenched from the melt with the learned potential PET-MAD, and partly relaxed in r²SCAN with the channel's inner planes held. The barriers use this stack's line-up, HSE06 edges for the channel, and dielectric-dependent PBE0 edges for the vibrating glass. The channel is two mirrored halves, whose backs are capped with hydrogen and face each other across a gap.", "check_against_measurements": {"summary": "Barriers for holes were compared with 18 photoemission values from three groups, mostly of simple oxides on GaN. A change of insulator within one group's values was 0.63 eV off, against 1.03 eV for predicting no change, but among the metal oxides alone it was hardly better than predicting no change. Barriers for electrons failed the same check (1.6 eV off, no better than no change), and oxynitrides, the interface's own dipole and the other properties are unchecked.", "properties": {"barrier for holes": {"bar": "missed, with an error in a change of 0.63 eV, where 0.5 was allowed and predicting no change gives 1.03", "least_change_taken_as_resolved": "0.65 eV"}}, "failed": {"barrier for electrons": "an error in a change of 1.63 eV, against a bar of 0.50 and 1.60 for predicting no change"}}, "known_limit": "Against 12 measured cases on GaN and SiC, ten of this method's conduction edges were within about 0.8 eV, as often high as low. MgO's was about 3 eV too low, and that of an oxide of Al and Ti 1.5 eV too high. So a change in the barrier for electrons between insulators was no better than predicting none.", "caveats": ["By our own rule, a cell is partly crystallised if its cations' strongest Bragg peak is over half a perfect crystal's. Glassy ones have 0.15 to 0.4 of it, and some lie between.", "The hybrid's gaps of these glasses can miss those of real films by about 2 eV either way. Silica's is 9.9 eV against a measured 8.9 (Afanas'ev and Stesmans, 2000), and MgO's barriers on GaN are 2.3 eV for holes and 0.1 for electrons, against a measured 1.2 and 2.8 (Supardan and colleagues, 2019)."], "against_photoemission": "This very pair wasn't compared. In the check's TiO₂ on GaN, the insulator's conduction edge over the channel's valence edge is 0.53 eV above one group's measured value, and the barrier for holes is 0.34 eV above one group's measured value. Nitrogen moves the valence edge, and this design may miss by another amount.", "quench_ps": 13.8, "partly_crystallised": false, "strongest_bragg_peak_of_the_cations": 0.435, "barriers_ev": {"electrons": 0.059, "holes": -0.127}, "r2scan_gap_at_one_k_point_ev": 1.658, "largest_force_left_ev_angstrom": 0.228, "structure_from_learned_potential": {"lattice_angstrom": [[9.567, 5.524, 0.0], [-9.567, 5.524, 0.0], [0.0, 0.0, 45.317]], "sites_fractional": [["Ga", 0.9964, 0.4941, 0.619], ["Ga", 0.1591, 0.826, 0.6195], ["Ga", 0.9952, 0.9966, 0.6171], ["Ga", 0.1649, 0.3299, 0.6192], ["Ga", 0.3295, 0.6627, 0.6186], ["Ga", 0.3293, 0.1645, 0.6194], ["Ga", 0.4968, 0.4952, 0.62], ["Ga", 0.6626, 0.827, 0.6183], ["Ga", 0.503, 0.9983, 0.6183], ["Ga", 0.6625, 0.3267, 0.6206], ["Ga", 0.8292, 0.6602, 0.6193], ["Ga", 0.8321, 0.1637, 0.6195], ["N", 0.163, 0.6625, 0.6049], ["N", 0.3301, 0.9954, 0.6071], ["N", 0.1641, 0.1637, 0.6044], ["N", 0.3321, 0.4973, 0.605], ["N", 0.4959, 0.828, 0.6049], ["N", 0.4975, 0.329, 0.6054], ["N", 0.663, 0.6596, 0.6044], ["N", 0.8279, 0.9956, 0.6049], ["N", 0.6672, 0.1663, 0.6042], ["N", 0.8295, 0.4935, 0.6055], ["N", 0.9952, 0.8289, 0.6047], ["N", 0.9996, 0.3303, 0.6046], ["Ga", 0.1661, 0.6659, 0.5619], ["Ga", 0.3329, 0.9995, 0.5626], ["Ga", 0.1669, 0.1669, 0.5616], ["Ga", 0.3335, 0.4996, 0.562], ["Ga", 0.4995, 0.8324, 0.5617], ["Ga", 0.5003, 0.3332, 0.5623], ["Ga", 0.6662, 0.6653, 0.5618], ["Ga", 0.8324, 0.9998, 0.5617], ["Ga", 0.6674, 0.1676, 0.5617], ["Ga", 0.8326, 0.4988, 0.5622], ["Ga", 0.9992, 0.8323, 0.5617], ["Ga", 0.0001, 0.333, 0.5619], ["N", 0.0, 0.5, 0.5477], ["N", 0.1667, 0.8333, 0.5477], ["N", 0.0, 0.0, 0.5477], ["N", 0.1667, 0.3333, 0.5477], ["N", 0.3333, 0.6667, 0.5477], ["N", 0.3333, 0.1667, 0.5477], ["N", 0.5, 0.5, 0.5477], ["N", 0.6667, 0.8333, 0.5477], ["N", 0.5, 0.0, 0.5477], ["N", 0.6667, 0.3333, 0.5477], ["N", 0.8333, 0.6667, 0.5477], ["N", 0.8333, 0.1667, 0.5477], ["Ga", 0.0, 0.5, 0.5045], ["Ga", 0.1667, 0.8333, 0.5045], ["Ga", 0.0, 0.0, 0.5045], ["Ga", 0.1667, 0.3333, 0.5045], ["Ga", 0.3333, 0.6667, 0.5045], ["Ga", 0.3333, 0.1667, 0.5045], ["Ga", 0.5, 0.5, 0.5045], ["Ga", 0.6667, 0.8333, 0.5045], ["Ga", 0.5, 0.0, 0.5045], ["Ga", 0.6667, 0.3333, 0.5045], ["Ga", 0.8333, 0.6667, 0.5045], ["Ga", 0.8333, 0.1667, 0.5045], ["N", 0.1667, 0.6667, 0.4904], ["N", 0.3333, 1.0, 0.4904], ["N", 0.1667, 0.1667, 0.4904], ["N", 0.3333, 0.5, 0.4904], ["N", 0.5, 0.8333, 0.4904], ["N", 0.5, 0.3333, 0.4904], ["N", 0.6667, 0.6667, 0.4904], ["N", 0.8333, 1.0, 0.4904], ["N", 0.6667, 0.1667, 0.4904], ["N", 0.8333, 0.5, 0.4904], ["N", 0.0, 0.8333, 0.4904], ["N", 1.0, 0.3333, 0.4904], ["Ga", 0.1667, 0.6667, 0.4472], ["Ga", 0.3333, 1.0, 0.4472], ["Ga", 0.1667, 0.1667, 0.4472], ["Ga", 0.3333, 0.5, 0.4472], ["Ga", 0.5, 0.8333, 0.4472], ["Ga", 0.5, 0.3333, 0.4472], ["Ga", 0.6667, 0.6667, 0.4472], ["Ga", 0.8333, 1.0, 0.4472], ["Ga", 0.6667, 0.1667, 0.4472], ["Ga", 0.8333, 0.5, 0.4472], ["Ga", 0.0, 0.8333, 0.4472], ["Ga", 1.0, 0.3333, 0.4472], ["N", 0.0, 0.5, 0.4331], ["N", 0.1667, 0.8333, 0.4331], ["N", 0.0, 0.0, 0.4331], ["N", 0.1667, 0.3333, 0.4331], ["N", 0.3333, 0.6667, 0.4331], ["N", 0.3333, 0.1667, 0.4331], ["N", 0.5, 0.5, 0.4331], ["N", 0.6667, 0.8333, 0.4331], ["N", 0.5, 0.0, 0.4331], ["N", 0.6667, 0.3333, 0.4331], ["N", 0.8333, 0.6667, 0.4331], ["N", 0.8333, 0.1667, 0.4331], ["Ga", 0.0, 0.5, 0.3899], ["Ga", 0.1667, 0.8333, 0.3899], ["Ga", 0.0, 0.0, 0.3899], ["Ga", 0.1667, 0.3333, 0.3899], ["Ga", 0.3333, 0.6667, 0.3899], ["Ga", 0.3333, 0.1667, 0.3899], ["Ga", 0.5, 0.5, 0.3899], ["Ga", 0.6667, 0.8333, 0.3899], ["Ga", 0.5, 0.0, 0.3899], ["Ga", 0.6667, 0.3333, 0.3899], ["Ga", 0.8333, 0.6667, 0.3899], ["Ga", 0.8333, 0.1667, 0.3899], ["N", 0.1667, 0.6667, 0.3758], ["N", 0.3333, 1.0, 0.3758], ["N", 0.1667, 0.1667, 0.3758], ["N", 0.3333, 0.5, 0.3758], ["N", 0.5, 0.8333, 0.3758], ["N", 0.5, 0.3333, 0.3758], ["N", 0.6667, 0.6667, 0.3758], ["N", 0.8333, 1.0, 0.3758], ["N", 0.6667, 0.1667, 0.3758], ["N", 0.8333, 0.5, 0.3758], ["N", 0.0, 0.8333, 0.3758], ["N", 1.0, 0.3333, 0.3758], ["H", 0.3333, 1.0, 0.3533], ["H", 0.1667, 0.1667, 0.3533], ["H", 0.3333, 0.5, 0.3533], ["H", 0.5, 0.8333, 0.3533], ["H", 0.6667, 0.6667, 0.3533], ["H", 0.6667, 0.1667, 0.3533], ["H", 0.8333, 0.5, 0.3533], ["H", 0.0, 0.8333, 0.3533], ["H", 1.0, 0.3333, 0.3533], ["Ga", 0.9931, 0.5026, 0.0006], ["Ga", 0.1672, 0.8421, 0.0016], ["Ga", 0.0016, 0.0055, 0.0023], ["Ga", 0.1618, 0.3373, 0.0012], ["Ga", 0.331, 0.6725, 0.0028], ["Ga", 0.3319, 0.1742, 0.9996], ["Ga", 0.495, 0.5066, 0.9994], ["Ga", 0.6627, 0.8362, 0.9968], ["Ga", 0.5028, 0.0054, 0.0009], ["Ga", 0.6645, 0.3385, 0.9976], ["Ga", 0.8317, 0.6763, 0.0002], ["Ga", 0.832, 0.1722, 0.0009], ["N", 0.1614, 0.6708, 0.0137], ["N", 0.3374, 0.0094, 0.0141], ["N", 0.1671, 0.1728, 0.015], ["N", 0.328, 0.5028, 0.0149], ["N", 0.5014, 0.8384, 0.0149], ["N", 0.4992, 0.3402, 0.0126], ["N", 0.6616, 0.6714, 0.0135], ["N", 0.8298, 0.0017, 0.0134], ["N", 0.668, 0.1763, 0.0142], ["N", 0.8266, 0.5062, 0.0136], ["N", 0.9999, 0.8381, 0.0155], ["N", 0.997, 0.3377, 0.0148], ["Ga", 0.1656, 0.6669, 0.0574], ["Ga", 0.3346, 0.0017, 0.0573], ["Ga", 0.1673, 0.1675, 0.0578], ["Ga", 0.333, 0.4999, 0.0577], ["Ga", 0.5016, 0.8345, 0.0575], ["Ga", 0.5006, 0.3345, 0.0565], ["Ga", 0.6658, 0.6676, 0.0567], ["Ga", 0.8318, 0.9993, 0.0569], ["Ga", 0.6671, 0.1686, 0.0572], ["Ga", 0.8316, 0.5005, 0.0568], ["Ga", 0.9997, 0.8334, 0.058], ["Ga", 0.9997, 0.3337, 0.0577], ["N", 0.0, 0.5, 0.0714], ["N", 0.1667, 0.8333, 0.0714], ["N", 0.0, 0.0, 0.0714], ["N", 0.1667, 0.3333, 0.0714], ["N", 0.3333, 0.6667, 0.0714], ["N", 0.3333, 0.1667, 0.0714], ["N", 0.5, 0.5, 0.0714], ["N", 0.6667, 0.8333, 0.0714], ["N", 0.5, 0.0, 0.0714], ["N", 0.6667, 0.3333, 0.0714], ["N", 0.8333, 0.6667, 0.0714], ["N", 0.8333, 0.1667, 0.0714], ["Ga", 0.0, 0.5, 0.1146], ["Ga", 0.1667, 0.8333, 0.1146], ["Ga", 0.0, 0.0, 0.1146], ["Ga", 0.1667, 0.3333, 0.1146], ["Ga", 0.3333, 0.6667, 0.1146], ["Ga", 0.3333, 0.1667, 0.1146], ["Ga", 0.5, 0.5, 0.1146], ["Ga", 0.6667, 0.8333, 0.1146], ["Ga", 0.5, 0.0, 0.1146], ["Ga", 0.6667, 0.3333, 0.1146], ["Ga", 0.8333, 0.6667, 0.1146], ["Ga", 0.8333, 0.1667, 0.1146], ["N", 0.1667, 0.6667, 0.1287], ["N", 0.3333, 1.0, 0.1287], ["N", 0.1667, 0.1667, 0.1287], ["N", 0.3333, 0.5, 0.1287], ["N", 0.5, 0.8333, 0.1287], ["N", 0.5, 0.3333, 0.1287], ["N", 0.6667, 0.6667, 0.1287], ["N", 0.8333, 1.0, 0.1287], ["N", 0.6667, 0.1667, 0.1287], ["N", 0.8333, 0.5, 0.1287], ["N", 0.0, 0.8333, 0.1287], ["N", 1.0, 0.3333, 0.1287], ["Ga", 0.1667, 0.6667, 0.1719], ["Ga", 0.3333, 1.0, 0.1719], ["Ga", 0.1667, 0.1667, 0.1719], ["Ga", 0.3333, 0.5, 0.1719], ["Ga", 0.5, 0.8333, 0.1719], ["Ga", 0.5, 0.3333, 0.1719], ["Ga", 0.6667, 0.6667, 0.1719], ["Ga", 0.8333, 1.0, 0.1719], ["Ga", 0.6667, 0.1667, 0.1719], ["Ga", 0.8333, 0.5, 0.1719], ["Ga", 0.0, 0.8333, 0.1719], ["Ga", 1.0, 0.3333, 0.1719], ["N", 0.0, 0.5, 0.1861], ["N", 0.1667, 0.8333, 0.1861], ["N", 0.0, 0.0, 0.1861], ["N", 0.1667, 0.3333, 0.1861], ["N", 0.3333, 0.6667, 0.1861], ["N", 0.3333, 0.1667, 0.1861], ["N", 0.5, 0.5, 0.1861], ["N", 0.6667, 0.8333, 0.1861], ["N", 0.5, 0.0, 0.1861], ["N", 0.6667, 0.3333, 0.1861], ["N", 0.8333, 0.6667, 0.1861], ["N", 0.8333, 0.1667, 0.1861], ["Ga", 0.0, 0.5, 0.2292], ["Ga", 0.1667, 0.8333, 0.2292], ["Ga", 0.0, 0.0, 0.2292], ["Ga", 0.1667, 0.3333, 0.2292], ["Ga", 0.3333, 0.6667, 0.2292], ["Ga", 0.3333, 0.1667, 0.2292], ["Ga", 0.5, 0.5, 0.2292], ["Ga", 0.6667, 0.8333, 0.2292], ["Ga", 0.5, 0.0, 0.2292], ["Ga", 0.6667, 0.3333, 0.2292], ["Ga", 0.8333, 0.6667, 0.2292], ["Ga", 0.8333, 0.1667, 0.2292], ["N", 0.1667, 0.6667, 0.2434], ["N", 0.3333, 1.0, 0.2434], ["N", 0.1667, 0.1667, 0.2434], ["N", 0.3333, 0.5, 0.2434], ["N", 0.5, 0.8333, 0.2434], ["N", 0.5, 0.3333, 0.2434], ["N", 0.6667, 0.6667, 0.2434], ["N", 0.8333, 1.0, 0.2434], ["N", 0.6667, 0.1667, 0.2434], ["N", 0.8333, 0.5, 0.2434], ["N", 0.0, 0.8333, 0.2434], ["N", 1.0, 0.3333, 0.2434], ["H", 0.3333, 1.0, 0.2659], ["H", 0.1667, 0.1667, 0.2659], ["H", 0.3333, 0.5, 0.2659], ["H", 0.5, 0.8333, 0.2659], ["H", 0.6667, 0.6667, 0.2659], ["H", 0.6667, 0.1667, 0.2659], ["H", 0.8333, 0.5, 0.2659], ["H", 0.0, 0.8333, 0.2659], ["H", 1.0, 0.3333, 0.2659], ["Ti", 0.3988, 0.9178, 0.8963], ["Ti", 0.3711, 0.1946, 0.7567], ["O", 0.1335, 0.9709, 0.7013], ["O", 0.014, 0.7857, 0.7634], ["O", 0.2846, 0.2937, 0.8234], ["N", 0.5086, 0.0632, 0.7105], ["N", 0.8416, 0.4343, 0.7897], ["N", 0.0742, 0.653, 0.8102], ["O", 0.5455, 0.0203, 0.9616], ["N", 0.7362, 0.0452, 0.7214], ["Ti", 0.0377, 0.4711, 0.7853], ["Ti", 0.3232, 0.5949, 0.8814], ["N", 0.6563, 0.8387, 0.9523], ["O", 0.6516, 0.3315, 0.9555], ["O", 0.8519, 0.7202, 0.8147], ["O", 0.6014, 0.1716, 0.8265], ["O", 0.3469, 0.4674, 0.8596], ["O", 0.8335, 0.171, 0.9592], ["O", 0.5552, 0.6649, 0.7142], ["Ti", 0.9942, 0.387, 0.8648], ["O", 0.977, 0.64, 0.7048], ["Ti", 0.9743, 0.7841, 0.6859], ["O", 0.0183, 0.0234, 0.9612], ["O", 0.5896, 0.0277, 0.9047], ["O", 0.5399, 0.3792, 0.7642], ["O", 0.3499, 0.4161, 0.7163], ["Ti", 0.3099, 0.9826, 0.7125], ["O", 0.871, 0.9609, 0.7558], ["O", 0.4627, 0.5213, 0.9594], ["Ti", 0.3002, 0.2619, 0.8657], ["Ti", 0.4101, 0.014, 0.8203], ["O", 0.6516, 0.4724, 0.7067], ["O", 0.839, 0.3366, 0.7049], ["N", 0.0229, 0.318, 0.76], ["O", 0.9451, 0.471, 0.9618], ["O", 0.4447, 0.7604, 0.9016], ["Ti", 0.1595, 0.6508, 0.6848], ["N", 0.158, 0.5802, 0.8688], ["O", 0.8221, 0.7996, 0.7059], ["Ti", 0.873, 0.8835, 0.9399], ["N", 0.0163, 0.9005, 0.9129], ["O", 0.6559, 0.432, 0.8262], ["N", 0.849, 0.183, 0.661], ["O", 0.9935, 0.4861, 0.6609], ["Ti", 0.9878, 0.3181, 0.6826], ["N", 0.1561, 0.2168, 0.9076], ["N", 0.1063, 0.4204, 0.8178], ["Ti", 0.99, 0.235, 0.9315], ["N", 0.6866, 0.6962, 0.763], ["O", 0.9991, 0.9789, 0.8033], ["N", 0.0554, 0.1978, 0.7118], ["Ti", 0.6711, 0.1369, 0.6826], ["N", 0.9513, 0.3483, 0.9085], ["O", 0.2905, 0.9874, 0.7521], ["O", 0.3838, 0.8843, 0.7929], ["O", 0.4408, 0.2314, 0.8613], ["Ti", 0.8709, 0.5532, 0.8237], ["Ti", 0.2888, 0.4671, 0.8163], ["Ti", 0.17, 0.7983, 0.7809], ["O", 0.2115, 0.8007, 0.9095], ["O", 0.3102, 0.511, 0.9168], ["Ti", 0.6644, 0.6625, 0.6795], ["O", 0.1447, 0.3281, 0.9601], ["O", 0.8406, 0.7371, 0.9618], ["O", 0.442, 0.3556, 0.91], ["Ti", 0.1873, 0.0148, 0.9362], ["O", 0.6559, 0.7898, 0.658], ["N", 0.8206, 0.6454, 0.6616], ["Ti", 0.4615, 0.6752, 0.9403], ["Ti", 0.3091, 0.4846, 0.6808], ["N", 0.0161, 0.7395, 0.8604], ["O", 0.3815, 0.2014, 0.7153], ["O", 0.8815, 0.5785, 0.9146], ["O", 0.3214, 0.1823, 0.661], ["N", 0.1677, 0.3275, 0.6618], ["Ti", 0.7016, 0.8323, 0.7329], ["Ti", 0.2927, 0.342, 0.9337], ["O", 0.6189, 0.169, 0.7681], ["Ti", 0.6453, 0.3079, 0.855], ["Ti", 0.9854, 0.88, 0.8402], ["Ti", 0.0296, 0.7417, 0.9018], ["O", 0.5553, 0.0128, 0.657], ["O", 0.9694, 0.2066, 0.8613], ["Ti", 0.4944, 0.33, 0.6826], ["O", 0.3665, 0.068, 0.9154], ["N", 0.3627, 0.5171, 0.7716], ["Ti", 0.5133, 0.2516, 0.9242], ["O", 0.1214, 0.7847, 0.6596], ["O", 0.322, 0.2002, 0.9579], ["Ti", 0.1943, 0.1134, 0.8079], ["N", 0.1401, 0.0794, 0.8537], ["O", 0.1813, 0.8993, 0.9628], ["N", 0.8493, 0.4159, 0.8536], ["N", 0.644, 0.3108, 0.664], ["Ti", 0.8795, 0.8149, 0.7783], ["O", 0.5379, 0.8366, 0.7549], ["O", 0.2635, 0.7987, 0.7085], ["Ti", 0.5799, 0.0236, 0.7425], ["Ti", 0.1745, 0.7361, 0.8464], ["Ti", 0.9949, 0.078, 0.8797], ["Ti", 0.9168, 0.1382, 0.7404], ["Ti", 0.5275, 0.5386, 0.7482], ["O", 0.3868, 0.1533, 0.7983], ["Ti", 0.6489, 0.3195, 0.7902], ["O", 0.3804, 0.6666, 0.818], ["O", 0.2052, 0.6519, 0.7657], ["O", 0.3031, 0.6419, 0.6602], ["Ti", 0.3873, 0.7052, 0.7786], ["Ti", 0.8387, 0.4132, 0.9298], ["O", 0.8676, 0.0481, 0.9157], ["Ti", 0.8023, 0.4679, 0.6877], ["O", 0.1957, 0.9265, 0.8146], ["O", 0.8682, 0.905, 0.8622], ["N", 0.4857, 0.4862, 0.6631], ["O", 0.0082, 0.0026, 0.6581], ["Ti", 0.6734, 0.0156, 0.9381], ["N", 0.3628, 0.9074, 0.8562], ["O", 0.6588, 0.3064, 0.8993], ["N", 0.2157, 0.2052, 0.7672], ["Ti", 0.1392, 0.1286, 0.6816], ["O", 0.1657, 0.5041, 0.7046], ["O", 0.3502, 0.7007, 0.9626], ["Ti", 0.1972, 0.3451, 0.7452]]}, "structure_after_r2scan": {"lattice_angstrom": [[9.567, 5.524, 0.0], [-9.567, 5.524, 0.0], [0.0, 0.0, 45.317]], "sites_fractional": [["Ga", 0.9956, 0.496, 0.6188], ["Ga", 0.1609, 0.8268, 0.6183], ["Ga", 0.9989, 0.9953, 0.6174], ["Ga", 0.1636, 0.3307, 0.618], ["Ga", 0.3297, 0.6634, 0.6183], ["Ga", 0.3325, 0.1685, 0.6195], ["Ga", 0.4986, 0.4997, 0.6204], ["Ga", 0.6641, 0.8301, 0.6192], ["Ga", 0.4968, 0.0029, 0.6198], ["Ga", 0.6642, 0.3319, 0.6196], ["Ga", 0.8298, 0.6625, 0.6185], ["Ga", 0.8313, 0.1639, 0.6196], ["N", 0.1635, 0.6622, 0.6043], ["N", 0.3275, 0.9982, 0.606], ["N", 0.1651, 0.1643, 0.6045], ["N", 0.3328, 0.4984, 0.6047], ["N", 0.4971, 0.8341, 0.6063], ["N", 0.4985, 0.333, 0.6051], ["N", 0.6636, 0.6638, 0.6045], ["N", 0.8316, 0.9969, 0.6054], ["N", 0.6652, 0.1661, 0.6048], ["N", 0.8303, 0.4965, 0.6046], ["N", 0.9964, 0.8285, 0.6039], ["N", 0.9972, 0.3307, 0.6045], ["Ga", 0.1661, 0.6658, 0.5616], ["Ga", 0.3326, 0.0001, 0.5623], ["Ga", 0.1669, 0.1666, 0.5617], ["Ga", 0.3339, 0.4998, 0.5619], ["Ga", 0.4998, 0.8338, 0.5624], ["Ga", 0.5002, 0.3338, 0.5622], ["Ga", 0.6661, 0.6659, 0.5619], ["Ga", 0.8329, 0.9998, 0.5621], ["Ga", 0.6668, 0.1672, 0.5621], ["Ga", 0.8328, 0.4994, 0.5619], ["Ga", 0.9994, 0.8324, 0.5614], ["Ga", 0.9995, 0.333, 0.5618], ["N", 0.0, 0.5, 0.5477], ["N", 0.1667, 0.8333, 0.5477], ["N", 0.0, 0.0, 0.5477], ["N", 0.1667, 0.3333, 0.5477], ["N", 0.3333, 0.6667, 0.5477], ["N", 0.3333, 0.1667, 0.5477], ["N", 0.5, 0.5, 0.5477], ["N", 0.6667, 0.8333, 0.5477], ["N", 0.5, 0.0, 0.5477], ["N", 0.6667, 0.3333, 0.5477], ["N", 0.8333, 0.6667, 0.5477], ["N", 0.8333, 0.1667, 0.5477], ["Ga", 0.0, 0.5, 0.5045], ["Ga", 0.1667, 0.8333, 0.5045], ["Ga", 0.0, 0.0, 0.5045], ["Ga", 0.1667, 0.3333, 0.5045], ["Ga", 0.3333, 0.6667, 0.5045], ["Ga", 0.3333, 0.1667, 0.5045], ["Ga", 0.5, 0.5, 0.5045], ["Ga", 0.6667, 0.8333, 0.5045], ["Ga", 0.5, 0.0, 0.5045], ["Ga", 0.6667, 0.3333, 0.5045], ["Ga", 0.8333, 0.6667, 0.5045], ["Ga", 0.8333, 0.1667, 0.5045], ["N", 0.1667, 0.6667, 0.4904], ["N", 0.3333, 1.0, 0.4904], ["N", 0.1667, 0.1667, 0.4904], ["N", 0.3333, 0.5, 0.4904], ["N", 0.5, 0.8333, 0.4904], ["N", 0.5, 0.3333, 0.4904], ["N", 0.6667, 0.6667, 0.4904], ["N", 0.8333, 1.0, 0.4904], ["N", 0.6667, 0.1667, 0.4904], ["N", 0.8333, 0.5, 0.4904], ["N", 0.0, 0.8333, 0.4904], ["N", 1.0, 0.3333, 0.4904], ["Ga", 0.1667, 0.6667, 0.4472], ["Ga", 0.3333, 1.0, 0.4472], ["Ga", 0.1667, 0.1667, 0.4472], ["Ga", 0.3333, 0.5, 0.4472], ["Ga", 0.5, 0.8333, 0.4472], ["Ga", 0.5, 0.3333, 0.4472], ["Ga", 0.6667, 0.6667, 0.4472], ["Ga", 0.8333, 1.0, 0.4472], ["Ga", 0.6667, 0.1667, 0.4472], ["Ga", 0.8333, 0.5, 0.4472], ["Ga", 0.0, 0.8333, 0.4472], ["Ga", 1.0, 0.3333, 0.4472], ["N", 0.0, 0.5, 0.4331], ["N", 0.1667, 0.8333, 0.4331], ["N", 0.0, 0.0, 0.4331], ["N", 0.1667, 0.3333, 0.4331], ["N", 0.3333, 0.6667, 0.4331], ["N", 0.3333, 0.1667, 0.4331], ["N", 0.5, 0.5, 0.4331], ["N", 0.6667, 0.8333, 0.4331], ["N", 0.5, 0.0, 0.4331], ["N", 0.6667, 0.3333, 0.4331], ["N", 0.8333, 0.6667, 0.4331], ["N", 0.8333, 0.1667, 0.4331], ["Ga", 0.0, 0.5, 0.3899], ["Ga", 0.1667, 0.8333, 0.3899], ["Ga", 0.0, 0.0, 0.3899], ["Ga", 0.1667, 0.3333, 0.3899], ["Ga", 0.3333, 0.6667, 0.3899], ["Ga", 0.3333, 0.1667, 0.3899], ["Ga", 0.5, 0.5, 0.3899], ["Ga", 0.6667, 0.8333, 0.3899], ["Ga", 0.5, 0.0, 0.3899], ["Ga", 0.6667, 0.3333, 0.3899], ["Ga", 0.8333, 0.6667, 0.3899], ["Ga", 0.8333, 0.1667, 0.3899], ["N", 0.1667, 0.6667, 0.3758], ["N", 0.3333, 1.0, 0.3758], ["N", 0.1667, 0.1667, 0.3758], ["N", 0.3333, 0.5, 0.3758], ["N", 0.5, 0.8333, 0.3758], ["N", 0.5, 0.3333, 0.3758], ["N", 0.6667, 0.6667, 0.3758], ["N", 0.8333, 1.0, 0.3758], ["N", 0.6667, 0.1667, 0.3758], ["N", 0.8333, 0.5, 0.3758], ["N", 0.0, 0.8333, 0.3758], ["N", 1.0, 0.3333, 0.3758], ["H", 0.3333, 1.0, 0.3533], ["H", 0.1667, 0.1667, 0.3533], ["H", 0.3333, 0.5, 0.3533], ["H", 0.5, 0.8333, 0.3533], ["H", 0.6667, 0.6667, 0.3533], ["H", 0.6667, 0.1667, 0.3533], ["H", 0.8333, 0.5, 0.3533], ["H", 0.0, 0.8333, 0.3533], ["H", 1.0, 0.3333, 0.3533], ["Ga", 0.9981, 0.5005, 0.0011], ["Ga", 0.1696, 0.8389, 0.0007], ["Ga", 0.0044, 0.0033, 0.0032], ["Ga", 0.1687, 0.336, 0.0011], ["Ga", 0.3352, 0.6692, 0.0013], ["Ga", 0.3356, 0.1707, 0.0005], ["Ga", 0.5004, 0.5027, 0.0002], ["Ga", 0.6668, 0.8328, 0.9972], ["Ga", 0.5066, 0.0018, 0.0007], ["Ga", 0.6685, 0.3335, 0.997], ["Ga", 0.8353, 0.6725, 0.0002], ["Ga", 0.8362, 0.1694, 0.0013], ["N", 0.1669, 0.6694, 0.0134], ["N", 0.3399, 0.005, 0.0139], ["N", 0.1707, 0.1708, 0.0154], ["N", 0.3335, 0.5017, 0.0149], ["N", 0.5036, 0.8344, 0.0147], ["N", 0.5044, 0.3365, 0.013], ["N", 0.6667, 0.6691, 0.0139], ["N", 0.8328, 0.9993, 0.0141], ["N", 0.6713, 0.1727, 0.0143], ["N", 0.8299, 0.5022, 0.0134], ["N", 0.0034, 0.8357, 0.0155], ["N", 0.0023, 0.3353, 0.0148], ["Ga", 0.1667, 0.6671, 0.0571], ["Ga", 0.3346, 0.001, 0.0572], ["Ga", 0.1676, 0.1676, 0.058], ["Ga", 0.3335, 0.5002, 0.0576], ["Ga", 0.5015, 0.8338, 0.0572], ["Ga", 0.5015, 0.3341, 0.0566], ["Ga", 0.6666, 0.6676, 0.0568], ["Ga", 0.832, 0.999, 0.0572], ["Ga", 0.6673, 0.1683, 0.0571], ["Ga", 0.8316, 0.4999, 0.0567], ["Ga", 0.0002, 0.833, 0.0579], ["Ga", 0.0004, 0.3334, 0.0576], ["N", 0.0, 0.5, 0.0714], ["N", 0.1667, 0.8333, 0.0714], ["N", 0.0, 0.0, 0.0714], ["N", 0.1667, 0.3333, 0.0714], ["N", 0.3333, 0.6667, 0.0714], ["N", 0.3333, 0.1667, 0.0714], ["N", 0.5, 0.5, 0.0714], ["N", 0.6667, 0.8333, 0.0714], ["N", 0.5, 0.0, 0.0714], ["N", 0.6667, 0.3333, 0.0714], ["N", 0.8333, 0.6667, 0.0714], ["N", 0.8333, 0.1667, 0.0714], ["Ga", 0.0, 0.5, 0.1146], ["Ga", 0.1667, 0.8333, 0.1146], ["Ga", 0.0, 0.0, 0.1146], ["Ga", 0.1667, 0.3333, 0.1146], ["Ga", 0.3333, 0.6667, 0.1146], ["Ga", 0.3333, 0.1667, 0.1146], ["Ga", 0.5, 0.5, 0.1146], ["Ga", 0.6667, 0.8333, 0.1146], ["Ga", 0.5, 0.0, 0.1146], ["Ga", 0.6667, 0.3333, 0.1146], ["Ga", 0.8333, 0.6667, 0.1146], ["Ga", 0.8333, 0.1667, 0.1146], ["N", 0.1667, 0.6667, 0.1287], ["N", 0.3333, 1.0, 0.1287], ["N", 0.1667, 0.1667, 0.1287], ["N", 0.3333, 0.5, 0.1287], ["N", 0.5, 0.8333, 0.1287], ["N", 0.5, 0.3333, 0.1287], ["N", 0.6667, 0.6667, 0.1287], ["N", 0.8333, 1.0, 0.1287], ["N", 0.6667, 0.1667, 0.1287], ["N", 0.8333, 0.5, 0.1287], ["N", 0.0, 0.8333, 0.1287], ["N", 1.0, 0.3333, 0.1287], ["Ga", 0.1667, 0.6667, 0.1719], ["Ga", 0.3333, 1.0, 0.1719], ["Ga", 0.1667, 0.1667, 0.1719], ["Ga", 0.3333, 0.5, 0.1719], ["Ga", 0.5, 0.8333, 0.1719], ["Ga", 0.5, 0.3333, 0.1719], ["Ga", 0.6667, 0.6667, 0.1719], ["Ga", 0.8333, 1.0, 0.1719], ["Ga", 0.6667, 0.1667, 0.1719], ["Ga", 0.8333, 0.5, 0.1719], ["Ga", 0.0, 0.8333, 0.1719], ["Ga", 1.0, 0.3333, 0.1719], ["N", 0.0, 0.5, 0.1861], ["N", 0.1667, 0.8333, 0.1861], ["N", 0.0, 0.0, 0.1861], ["N", 0.1667, 0.3333, 0.1861], ["N", 0.3333, 0.6667, 0.1861], ["N", 0.3333, 0.1667, 0.1861], ["N", 0.5, 0.5, 0.1861], ["N", 0.6667, 0.8333, 0.1861], ["N", 0.5, 0.0, 0.1861], ["N", 0.6667, 0.3333, 0.1861], ["N", 0.8333, 0.6667, 0.1861], ["N", 0.8333, 0.1667, 0.1861], ["Ga", 0.0, 0.5, 0.2292], ["Ga", 0.1667, 0.8333, 0.2292], ["Ga", 0.0, 0.0, 0.2292], ["Ga", 0.1667, 0.3333, 0.2292], ["Ga", 0.3333, 0.6667, 0.2292], ["Ga", 0.3333, 0.1667, 0.2292], ["Ga", 0.5, 0.5, 0.2292], ["Ga", 0.6667, 0.8333, 0.2292], ["Ga", 0.5, 0.0, 0.2292], ["Ga", 0.6667, 0.3333, 0.2292], ["Ga", 0.8333, 0.6667, 0.2292], ["Ga", 0.8333, 0.1667, 0.2292], ["N", 0.1667, 0.6667, 0.2434], ["N", 0.3333, 1.0, 0.2434], ["N", 0.1667, 0.1667, 0.2434], ["N", 0.3333, 0.5, 0.2434], ["N", 0.5, 0.8333, 0.2434], ["N", 0.5, 0.3333, 0.2434], ["N", 0.6667, 0.6667, 0.2434], ["N", 0.8333, 1.0, 0.2434], ["N", 0.6667, 0.1667, 0.2434], ["N", 0.8333, 0.5, 0.2434], ["N", 0.0, 0.8333, 0.2434], ["N", 1.0, 0.3333, 0.2434], ["H", 0.3333, 1.0, 0.2659], ["H", 0.1667, 0.1667, 0.2659], ["H", 0.3333, 0.5, 0.2659], ["H", 0.5, 0.8333, 0.2659], ["H", 0.6667, 0.6667, 0.2659], ["H", 0.6667, 0.1667, 0.2659], ["H", 0.8333, 0.5, 0.2659], ["H", 0.0, 0.8333, 0.2659], ["H", 1.0, 0.3333, 0.2659], ["Ti", 0.4185, 0.8985, 0.8988], ["Ti", 0.4594, 0.1903, 0.7548], ["O", 0.1885, 0.993, 0.7009], ["O", 0.0928, 0.781, 0.7649], ["O", 0.3139, 0.2554, 0.8242], ["N", 0.5678, 0.023, 0.7111], ["N", 0.9026, 0.4281, 0.7914], ["N", 0.1318, 0.6446, 0.8159], ["O", 0.5531, 0.0098, 0.9617], ["N", 0.7896, 0.0368, 0.7404], ["Ti", 0.0992, 0.4616, 0.7871], ["Ti", 0.3885, 0.5945, 0.8748], ["N", 0.6683, 0.8321, 0.9532], ["O", 0.6626, 0.3126, 0.9547], ["O", 0.9119, 0.7151, 0.8138], ["O", 0.6598, 0.1674, 0.8259], ["O", 0.3842, 0.4301, 0.8611], ["O", 0.8437, 0.1613, 0.96], ["O", 0.5988, 0.6723, 0.7195], ["Ti", 0.0346, 0.3736, 0.8705], ["O", 0.9874, 0.6446, 0.703], ["Ti", 0.9848, 0.7932, 0.6816], ["O", 0.0204, 0.0175, 0.9623], ["O", 0.6023, 0.0429, 0.9072], ["O", 0.6071, 0.3819, 0.7652], ["O", 0.3467, 0.3882, 0.7121], ["Ti", 0.3743, 0.9801, 0.7083], ["O", 0.956, 0.9506, 0.7526], ["O", 0.4794, 0.5076, 0.9599], ["Ti", 0.3408, 0.2264, 0.8672], ["Ti", 0.4604, 0.0159, 0.8249], ["O", 0.6697, 0.4877, 0.708], ["O", 0.8308, 0.3265, 0.7034], ["N", 0.1007, 0.3238, 0.7596], ["O", 0.9596, 0.4707, 0.9622], ["O", 0.4765, 0.7551, 0.9021], ["Ti", 0.1568, 0.6452, 0.6839], ["N", 0.2118, 0.5589, 0.8698], ["O", 0.849, 0.8181, 0.7034], ["Ti", 0.8812, 0.8746, 0.9406], ["N", 0.0263, 0.8956, 0.9133], ["O", 0.7091, 0.4273, 0.827], ["N", 0.8276, 0.1659, 0.6614], ["O", 0.9818, 0.4835, 0.66], ["Ti", 0.9874, 0.2919, 0.684], ["N", 0.1654, 0.1998, 0.9126], ["N", 0.1673, 0.4074, 0.8177], ["Ti", 0.0119, 0.219, 0.9336], ["N", 0.7636, 0.694, 0.7627], ["O", 0.0568, 0.9764, 0.8034], ["N", 0.0363, 0.1675, 0.7053], ["Ti", 0.669, 0.1571, 0.68], ["N", 0.9771, 0.3397, 0.9115], ["O", 0.3754, 0.9871, 0.7486], ["O", 0.444, 0.8832, 0.7979], ["O", 0.4751, 0.1851, 0.8579], ["Ti", 0.9294, 0.5537, 0.8262], ["Ti", 0.3431, 0.4411, 0.8192], ["Ti", 0.2315, 0.7851, 0.7878], ["O", 0.2195, 0.7653, 0.9029], ["O", 0.3684, 0.5039, 0.9128], ["Ti", 0.6737, 0.6755, 0.6803], ["O", 0.1677, 0.3292, 0.9602], ["O", 0.8488, 0.7244, 0.9613], ["O", 0.4465, 0.3014, 0.9083], ["Ti", 0.1989, 0.0138, 0.9371], ["O", 0.6596, 0.8011, 0.6592], ["N", 0.8285, 0.657, 0.6604], ["Ti", 0.4772, 0.6605, 0.94], ["Ti", 0.2978, 0.4728, 0.6794], ["N", 0.0336, 0.7186, 0.8618], ["O", 0.4638, 0.2045, 0.7134], ["O", 0.8954, 0.5673, 0.9141], ["O", 0.3384, 0.2033, 0.6608], ["N", 0.1578, 0.3211, 0.66], ["Ti", 0.7604, 0.8415, 0.7376], ["Ti", 0.3183, 0.3351, 0.9337], ["O", 0.6457, 0.1736, 0.7647], ["Ti", 0.6963, 0.301, 0.8551], ["Ti", 0.0316, 0.881, 0.8414], ["Ti", 0.0397, 0.7337, 0.903], ["O", 0.5032, 0.0425, 0.6594], ["O", 0.0079, 0.1985, 0.8633], ["Ti", 0.5085, 0.3458, 0.6822], ["O", 0.3648, 0.036, 0.9166], ["N", 0.4298, 0.5102, 0.7752], ["Ti", 0.5382, 0.2125, 0.9225], ["O", 0.1301, 0.7818, 0.658], ["O", 0.328, 0.1854, 0.9594], ["Ti", 0.254, 0.1056, 0.8006], ["N", 0.1726, 0.0536, 0.8623], ["O", 0.1808, 0.8813, 0.9611], ["N", 0.8969, 0.4057, 0.8554], ["N", 0.6571, 0.3347, 0.6625], ["Ti", 0.9555, 0.8105, 0.7777], ["O", 0.5845, 0.8185, 0.7616], ["O", 0.2823, 0.7904, 0.7054], ["Ti", 0.61, 0.0033, 0.7491], ["Ti", 0.2091, 0.7219, 0.856], ["Ti", 0.0169, 0.0587, 0.8823], ["Ti", 0.9821, 0.1306, 0.7441], ["Ti", 0.6139, 0.5452, 0.7473], ["O", 0.4438, 0.1439, 0.7972], ["Ti", 0.7112, 0.3205, 0.7915], ["O", 0.4411, 0.6438, 0.8271], ["O", 0.2703, 0.6429, 0.7709], ["O", 0.2978, 0.6312, 0.6589], ["Ti", 0.4472, 0.6913, 0.7859], ["Ti", 0.8575, 0.4048, 0.9301], ["O", 0.8747, 0.0331, 0.9162], ["Ti", 0.8248, 0.4759, 0.6871], ["O", 0.2515, 0.9289, 0.8163], ["O", 0.9012, 0.8999, 0.8594], ["N", 0.4948, 0.5022, 0.6634], ["O", 0.0304, 0.9803, 0.6576], ["Ti", 0.6888, 0.0097, 0.9393], ["N", 0.3971, 0.8884, 0.8589], ["O", 0.69, 0.3052, 0.8985], ["N", 0.2875, 0.1947, 0.7629], ["Ti", 0.1567, 0.1177, 0.6823], ["O", 0.1524, 0.4861, 0.7015], ["O", 0.3576, 0.6811, 0.9609], ["Ti", 0.2818, 0.3594, 0.751]]}, "definitions": "The barrier for holes is the channel's valence edge less the insulator's, and that for electrons is the insulator's conduction edge less the channel's. By our own rule, the glass's valence edge passes over one filled level for every 20 anions, which in oxides usually puts it 0.2 to 0.7 eV under the highest, and with nitrogen can put it further. Its conduction edge passes over up to as many empty levels that are spread over fewer than ten atoms.", "run_times": ["r²SCAN and HSE06 on the channel's crystal (4 atoms): 11 s on 16 vCPUs (Intel Xeon).", "melt, quench and vibrations of the glass with PET-MAD, 6 runs (107 atoms): 1,959 to 2,448 s each on 4 vCPUs (AMD EPYC).", "r²SCAN relaxation of the glass in the DFT code, 6 runs (107 atoms): 174 to 356 s each on 16 vCPUs (AMD EPYC).", "levels of the glass in the DFT code, once with HSE06 and twice with dielectric-dependent PBE0, 6 runs (107 atoms): 289 to 565 s each on 16 vCPUs (AMD EPYC).", "melt and quench of the insulator on the channel with PET-MAD, 10 runs (291 atoms): 751 to 1,972 s each on 16 vCPUs (AMD EPYC, Intel Xeon).", "r²SCAN relaxation of the stack in the DFT code, 10 runs (381 atoms): 341 to 791 s each on 16 vCPUs (AMD EPYC)."]}